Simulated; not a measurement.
{"formula": "Ta5Nb6Mo", "space_group": "Cmmm", "property": "Bader charges", "method": {"name": "r²SCAN, with Bader's analysis of the density", "program": "our DFT code", "known_error": "In our tests on over 100 crystals, our DFT code's and VASP's mean charges of an element differed by 0.01 e in the median, and by about 0.3 e at most, in perchlorates, where our DFT code's match a calculation with all the electrons."}, "notes": ["Sites are numbered by element in the order of the structure's list, and are given only where an element's atoms differ by 0.05 e or more.", "A Bader charge is not an oxidation state: in a salt it's usually smaller, and in an alloy it also counts how the atoms share the space.", "Our own script averages the atoms' charges, and gives any maximum of the density on a bond between two like atoms of a non-metal or metalloid to those atoms.", "Electrons between the atoms, as in an electride, count as an atom's unless the density has a maximum there.", "The values leave out spin–orbit coupling."], "structure": {"cell": {"a": 4.653, "b": 13.927, "c": 6.597}, "sites": [["Ta", "2a", 0, 0, 0], ["Ta", "4i", 0, 0.3328, 0], ["Ta", "4j", 0, 0.3302, 0.5], ["Nb", "4l", 0, 0.5, 0.2562], ["Nb", "8n", 0, 0.1631, 0.2525], ["Mo", "2d", 0, 0, 0.5]], "relaxed_in": "r²SCAN", "starting_structure": "a calculated one from the Alexandria database"}, "values": {"mean_charges_e": {"Ta": -0.08, "Nb": 0.18, "Mo": -0.65}, "charges_of_unlike_sites_e": {"Nb1": 0.23, "Nb2": 0.15}, "mean_basin_volumes_Å3": {"Ta": 18.7, "Nb": 16.9, "Mo": 19.1}}, "ground_state": {"method": "r²SCAN", "program": "our DFT code", "energy_above_hull_meV_per_atom": 29, "magnetic_order": "none"}, "run_times": {"this_property": ["Our DFT code, r²SCAN single point with Bader charges (12 atoms, 432 k-points): 19 s on 16 vCPUs (AMD EPYC)."]}}